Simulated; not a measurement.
{"formula": "SrZr(AsO4)2", "space_group": "C2/m", "property": "Seebeck coefficient against doping and temperature", "of": {"carriers": "holes"}, "method": {"name": "Boltzmann equation at a constant relaxation time, on HSE06's bands with spin–orbit coupling, as our own script fitted them to its levels and r²SCAN's", "program": "The DFT code and BoltzTraP2 26.3.1", "known_error": "In our only tests with gaps over 1 eV in r²SCAN, on three oxides and TiCoSb, whose gaps reach 2.2 eV, it fell short of all 14 measured coefficients, typically by a third."}, "notes": ["BoltzTraP2 interpolated the bands from 325 k-points that symmetry leaves distinct, and misses further points near the edges by about 1 meV.", "Each mass is that of one parabolic band with as many holes and the same conductivity or Seebeck coefficient.", "While one sign of carrier conducts, the coefficient depends on how the relaxation time changes with energy, and not on its length. The second set of values has scattering in proportion to the density of states, which in doped crystals missed measurements by more, nearly always falling short, and sometimes had the wrong sign.", "Doping only moves the Fermi level in the static crystal's bands, which is crude at 10²¹ per cm³. Phonon drag and polarons are left out, and whether the crystal can be so doped or so heated isn't calculated.", "The remaining notes are on the crystal's structure and ground state.", "The gap in r²SCAN is typically 20 to 30% too narrow, by our tests."], "caution": "Some of these results are doubtful; see the notes after them.", "values": {"net_doping_per_cm3": [1e+18, 1e+19, 1e+20, 1e+21], "seebeck_coefficient_microvolt_per_K": {"300 K": [756, 557, 359, 162], "600 K": [800, 601, 403, 202], "900 K": [824, 625, 426, 226]}, "seebeck_coefficient_with_scattering_by_density_of_states_microvolt_per_K": {"300 K": [747, 549, 354, 178], "600 K": [817, 618, 420, 221], "900 K": [833, 635, 436, 234]}, "seebeck_coefficient_by_axis_microvolt_per_K": {"best conducting": {"300 K": [763, 564, 366, 167], "600 K": [801, 603, 404, 202], "900 K": [818, 620, 421, 219]}, "second": {"300 K": [710, 512, 314, 121], "600 K": [782, 584, 386, 194], "900 K": [842, 644, 447, 258]}, "third": {"300 K": [693, 495, 296, 94], "600 K": [810, 613, 417, 244], "900 K": [970, 773, 576, 391]}}, "conductivity_over_relaxation_time_1e18_per_ohm_m_s": {"300 K": [0.0057, 0.057, 0.57, 5.4], "600 K": [0.0051, 0.051, 0.51, 5.0], "900 K": [0.0047, 0.047, 0.47, 4.6]}, "conductivity_over_relaxation_time_by_axis_1e18_per_ohm_m_s": {"best conducting": {"300 K": [0.015, 0.15, 1.5, 15], "600 K": [0.014, 0.14, 1.4, 14], "900 K": [0.013, 0.13, 1.3, 12]}, "second": {"300 K": [0.0018, 0.018, 0.18, 1.4], "600 K": [0.0012, 0.012, 0.12, 1.1], "900 K": [0.0011, 0.011, 0.11, 1.1]}, "third": {"300 K": [0.00034, 0.0034, 0.033, 0.23], "600 K": [0.00021, 0.0021, 0.021, 0.18], "900 K": [0.00029, 0.0029, 0.029, 0.3]}}, "fermi_level_below_the_valence_band_top_eV": {"300 K": [-0.17, -0.11, -0.05, 0.02], "600 K": [-0.38, -0.26, -0.14, -0.01], "900 K": [-0.6, -0.42, -0.24, -0.05]}, "conductivity_mass_in_electron_masses": {"300 K": [5.0, 5.0, 5.0, 5.2], "600 K": [5.5, 5.5, 5.5, 5.7], "900 K": [6.0, 6.0, 6.0, 6.1]}, "seebeck_mass_in_electron_masses": {"300 K": [7.6, 7.6, 7.6, 6.8], "600 K": [5.4, 5.4, 5.3, 4.9], "900 K": [4.3, 4.3, 4.3, 4.0]}, "highest_power_factor_over_relaxation_time_1e10_W_per_m_K2_s": {"300 K": 14, "600 K": 20, "900 K": 23}, "doping_at_that_power_factor_per_cm3": {"300 K": 8e+20, "600 K": 1e+21, "900 K": 1e+21}, "seebeck_coefficient_at_that_power_factor_microvolt_per_K": {"300 K": 178, "600 K": 202, "900 K": 226}, "gap_of_these_bands_eV": 5.41}, "structure": {"cell": {"a": 8.453, "b": 5.604, "c": 7.6, "beta": 92.16}, "sites": [["Sr", "2a", 0, 0, 0], ["Zr", "2c", 0, 0, 0.5], ["As", "4i", 0.3668, 0, 0.7289], ["O", "4i", 0.2377, 0, 0.5549], ["O", "4i", 0.2931, 0, 0.9268], ["O", "8j", 0.0197, 0.2511, 0.2941]], "relaxed_in": "r²SCAN", "starting_structure": "a calculated one, made by putting other elements into a structure from the Materials Project or the Crystallography Open Database and relaxing it with the learned potential PET-OMat"}, "ground_state": {"method": "r²SCAN", "program": "dft", "energy_above_hull_meV_per_atom": 14, "magnetic_order": "none"}, "notes_on_the_results": {"notes": ["The bands are r²SCAN's, corrected by a fit to HSE06's own levels at 44 k-points. Near the edges the fit misses a point that is left out of it by about 2 meV, on average.", "The bands have a gap of 5.41 eV, against a gap of 4.19 eV in r²SCAN with spin–orbit coupling.", "Within 0.3 eV of their top, the valence bands have maxima at the zone-boundary point k = (1, 0, 0) (one valley) and at the zone-boundary point k = (0, 0, 0.5) (one valley, 0.26 eV lower). Here k is in the reciprocal axes of the conventional cell. Valleys with a barrier of under 15 meV between them count as one.", "The values without an axis are for grains of all orientations side by side. In so low a symmetry the axes are the conductivity's principal ones, which are found anew at each doping and temperature. It can conduct under 5% as well along the third as it does at best, so the coefficient there is of little use.", "The highest power factor is sought among the dopings of 10¹⁷ to 10²¹ per cm³ that give the coefficient the carriers' own sign, and leave the Fermi level within 0.5 eV of the gap. At 600 and 900 K it is still rising at one of those limits."]}, "run_times": {"this_property": ["r²SCAN+SOC single point with band energies, 5 runs (12 atoms, 48 k-points): from 13 s (bands at 11 k-points) to 35 s (bands at 96 k-points) on 16 vCPUs (Intel Xeon), summing to 2.2 min.", "Gaussian-process model of a hybrid's correction to the bands, 3 runs: 1 to 2 s each on 4 vCPUs (AMD EPYC), summing to 4 s.", "HSE06+SOC single point with band energies, 2 runs (12 atoms, 24 k-points, light settings): 56 s (bands at 18 k-points) and 2.3 min (bands at 15 k-points) on 16 vCPUs.", "BoltzTraP2, band interpolation and Boltzmann transport (12 atoms, 9 bands, 325 irreducible k-points): 8 s on 4 vCPUs (AMD EPYC).", "BoltzTraP2, band interpolation and search for valleys (12 atoms, 9 bands, 325 irreducible k-points): 3 s on 4 vCPUs (AMD EPYC).", "Together these used 87 vCPU-minutes."]}}